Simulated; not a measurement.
{"formula": "PuH2Br", "space_group": "R-3m", "property": "a calculation that gave no result", "of": {"calculation": "the phonons' Boltzmann equation", "settings": {"functional": "r2SCAN", "temperature": 300, "grain": 100}}, "method": {"name": "the phonons' Boltzmann equation, for the crystal as relaxed in r²SCAN+rVV10", "program": "dft"}, "notes": ["The remaining notes are on the crystal's structure and ground state.", "A partly filled 5f shell has several states in r²SCAN, and a calculation can end in one that is up to 0.1 eV per atom above the lowest, with another gap and another ranking of the magnetic orders.", "r²SCAN puts the filled 5f levels of plutonium too high and the empty ones too low, so the real gap may be much wider than r²SCAN's.", "The ground state's two gaps alone don't show whether spin–orbit coupling has inverted the bands.", "With spin–orbit coupling a gap in r²SCAN+rVV10 is usually too narrow, unless the bands are inverted, so it needn't be nearer the real one than the gap without.", "r²SCAN+rVV10 can choose the wrong magnetic order, or give one to a crystal that really has none."], "caution": "The crystal's structure or ground state is in some doubt; see the notes after the results.", "structure": {"cell": {"a": 3.842, "c": 31.096}, "sites": [["Pu", "6c", 0, 0, 0.1141], ["H", "6c", 0, 0, 0.1877], ["H", "6c", 0, 0, 0.4544], ["Br", "6c", 0, 0, 0.283]], "relaxed_in": "r²SCAN+rVV10", "starting_structure": "a calculated one, made by putting other elements into a structure from the Materials Project or the Crystallography Open Database and relaxing it with the learned potential PET-OMat"}, "ground_state": {"method": "r²SCAN+rVV10", "program": "dft", "energy_above_hull_meV_per_atom": 0, "magnetic_order": "antiferromagnetic"}, "notes_on_the_results": {"notes": ["It was stopped before it finished.", "The remaining notes are on the crystal's structure and ground state.", "The ground state's moments on plutonium are the spins alone, without the orbital moments that spin–orbit coupling brings. The real moments on plutonium, and their order, may be quite different, or they may vanish.", "In its magnetic order, a distortion shifts atoms by up to 0.01 Å, which is averaged out in the structure that is given."]}, "run_times": {"this_calculation": ["Drawing of randomly displaced supercells: 1 s on 4 vCPUs (Intel Xeon).", "PBEsol+U single point, 4 runs (16 atoms, spin-polarised): from 16 s (24 k-points, light settings) to 32 s (36 k-points) on 4 vCPUs (Intel Xeon), summing to 1.8 min.", "PBEsol+U search for the lowest filling of the orbitals, 2 runs (16 atoms, 12 k-points, spin-polarised, light settings): 17 s to 2.0 min each on 4 vCPUs (Intel Xeon).", "r²SCAN+rVV10 single point, 37 runs (spin-polarised): from 6.5 min to 60 min (both of those: 48 atoms, 18 k-points) on 16 vCPUs, summing to 15 h.", "r²SCAN+rVV10 single point, 16 runs (spin-polarised): from 15 min (80 atoms, 18 k-points) to 3.8 h (80 atoms, 24 k-points) on 32 vCPUs (Intel Xeon), summing to 24 h.", "PBEsol+U relaxation, 2 runs (16 atoms, spin-polarised): 44 s (150 k-points, 2 steps) and 48 s (36 k-points, 12 steps) on 16 vCPUs (Intel Xeon).", "PBEsol+U single point with band energies, 2 runs (16 atoms, 150 k-points, spin-polarised): 18 s (bands at 20 k-points) and 39 s (bands at 84 k-points) on 16 vCPUs (Intel Xeon).", "PBEsol+U DFPT permittivity and Born charges with their ground state (16 atoms, 60 k-points, 240-point k-mesh for the field's response in a reduced basis, 448-point k-mesh for the sum of the electric susceptibility, spin-polarised): 3.3 min on 16 vCPUs (Intel Xeon).", "r²SCAN+rVV10 single point, with its SCF unconverged, 17 runs (spin-polarised): from 8.4 min (48 atoms, 18 k-points) to 49 min (80 atoms, 24 k-points) on 16 vCPUs, summing to 8.8 h.", "Together these used 1141 vCPU-hours."]}}